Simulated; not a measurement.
{"formula": "MoC", "space_group": "P6_3/mmc", "property": "relaxed structure and ground state", "method": {"name": "BLYP", "program": "dft", "in_general": "The crystal is relaxed with density functional theory in a plane-wave PAW code, using BLYP, a GGA functional, with spin. DFT starts from a learned potential's guess (PET-MAD or PET-OMat) where that lies near the starting structure, and from the starting structure too where the guess goes far. A few collinear magnetic orders are tried wherever a moment survives, and the relaxation keeps the starting symmetry unless such an order lowers it. All this is at 0 K, for perfectly ordered crystals, without zero-point energy, spin–orbit coupling, a Hubbard U or long-range dispersion forces."}, "values": {"volume_Å3_per_atom": 10.94, "density_g_per_cm3": 8.19, "formation_energy_eV_per_atom": 0.166, "band_gap_eV": 0.0, "magnetic_order": "none"}, "structure": {"cell": {"a": 3.074, "c": 10.695}, "sites": [["Mo", "4f", "1/3", "2/3", 0.6195], ["C", "2a", 0, 0, 0], ["C", "2c", "1/3", "2/3", 0.25]], "relaxed_in": "BLYP", "starting_structure": "a calculated one from the Materials Project", "before_relaxation": {"space_group": "P6_3/mmc", "cell": {"a": 2.993, "c": 10.93}, "sites": [["Mo", "4f", "1/3", "2/3", 0.6212], ["C", "2a", 0, 0, 0], ["C", "2c", "1/3", "2/3", 0.25]]}}, "notes_on_the_results": {"notes": ["Relaxed MoC: space group P6_3/mmc, 8 atoms in the primitive cell, 10.94 Å³ per atom, 8.19 g/cm³", "Neighbours: Mo has 6 C (3 at 2.19 and 3 at 2.26 Å) and 10 Mo (1 at 2.79, 6 at 3.07 and 3 at 3.11 Å) [MoC₆ octahedron, angles 86 to 92°]. C1 has 6 Mo at 2.19 Å. C2 has 6 Mo at 2.26 Å.", "DFT ends in this structure both from the starting structure and from a learned potential's guess.", "Formation energy: 0.166 eV per atom, from bcc Mo (space group Im-3m) and graphite (space group P6_3/mmc).", "Magnetism: no moments. No lower state came from starting with parallel or opposed spins.", "Band gap (BLYP): none, so it is a metal. The density of states at the Fermi level, averaged over about 0.1 eV, is 0.74 per eV per atom."]}, "run_times": {"this_calculation": ["The learned potential PET-MAD, first guess at the structure, which DFT may not use (8 atoms): 12 s on 4 vCPUs (AMD EPYC).", "BLYP single point, 12 runs: from 3 s (8 atoms, 192 k-points, spin-polarised) to 9 s (16 atoms, 288 k-points, spin-polarised, light settings) on 4 vCPUs (AMD EPYC), summing to 59 s.", "BLYP relaxation, 4 runs (8 atoms): from 4 s (576 k-points, 2 steps) to 7 s (1,280 k-points, 5 steps) on 4 vCPUs (AMD EPYC), summing to 22 s.", "BLYP single point with band energies (8 atoms, 676 k-points, bands at 204 k-points): 6 s on 4 vCPUs (AMD EPYC).", "Together these used 6.6 vCPU-minutes."]}}